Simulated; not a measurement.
{"formula": "CuGa2AsTe2", "space_group": "I-4m2", "property": "self-trapping of a carrier as a small polaron", "of": {"carrier": "hole"}, "method": {"name": "r²SCAN+rVV10 supercell at one k-point, searched from several distortions in PBEsol, with the carrier's self-interaction avoided by taking its energy from an orbital of the distorted, neutral cell and its forces from a run with a twentieth of it", "program": "VASP 6.6.1, with our DFT code for the permittivities", "known_error": "In 34 cases in oxides and halides, of which only three were free holes, it agreed with measurement on whether a carrier traps itself."}, "notes": ["A starting distortion around a single atom was calculated for Cu, Te and As, and for no other element.", "The values leave out spin–orbit coupling.", "The remaining notes are on the crystal's structure and ground state.", "The ground state's two gaps alone don't show whether spin–orbit coupling has inverted the bands.", "r²SCAN+rVV10 puts Cu's and Ag's filled d levels too high, so such a compound's gap is typically 0.6 to 1.1 eV too narrow, and can close.", "With spin–orbit coupling a gap in r²SCAN+rVV10 is usually too narrow, unless the bands are inverted, so it needn't be nearer the real one than the gap without."], "structure": {"cell": {"a": 4.141, "c": 17.755}, "sites": [["Cu", "2a", 0, 0, 0], ["Ga", "4e", 0, 0, 0.3266], ["As", "2c", 0, 0.5, 0.25], ["Te", "4f", 0, 0.5, 0.582]], "relaxed_in": "r²SCAN+rVV10", "starting_structure": "a calculated one, made by putting other elements into a structure from the Materials Project or the Crystallography Open Database and relaxing it with the learned potential PET-OMat"}, "values": {"trapping_energy_eV": 0.0}, "ground_state": {"method": "r²SCAN+rVV10", "program": "our DFT code", "energy_above_hull_meV_per_atom": 17, "magnetic_order": "none"}, "notes_on_the_results": {"notes": ["The supercell has 54 atoms, and its images lie 12.4 Å apart. In that cell, at one mean-value k-point, away from Γ, VASP relaxed six starting distortions with PBEsol, in which none bound the hole, and then the likeliest of them with r²SCAN+rVV10. In r²SCAN+rVV10, at that k-point, the undistorted cell's highest filled orbital is 42% on Cu, 40% on Te, 11% on As and 7% on Ga, counting only what lies within spheres about the atoms.", "No self-trapped hole was found. From the likeliest starting structure it spread too far to count as localised in both functionals, even when the forces that it exerts on the atoms were artificially increased. So the trapping energy is given as 0. A large polaron, wider than the cell, isn't ruled out."]}, "run_times": {"this_property": ["Our DFT code, r²SCAN single point, 2 runs (6 atoms): 8 s (64 k-points) and 9 s (243 k-points) on 4 vCPUs (AMD EPYC).", "Our DFT code, r²SCAN single point with band energies, 2 runs (6 atoms, 144 k-points): 13 s (bands at 13 k-points) and 16 s (bands at 87 k-points) on 4 vCPUs (AMD EPYC).", "Our DFT code, r²SCAN DFPT permittivity and Born charges with their ground state (6 atoms, 64 k-points): 4.2 min on 4 vCPUs (AMD EPYC).", "Our DFT code, r²SCAN DFPT Γ-point phonons with their ground state (6 atoms, 64 k-points): 18 min on 4 vCPUs (AMD EPYC)."]}}